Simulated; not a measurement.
{"formula": "Ba(BF4)2", "space_group": "C2/m", "property": "Raman spectrum", "method": {"name": "harmonic modes at Γ, from force constants, Born charges and Raman tensors by perturbation theory in r²SCAN, with Placzek's formula for a powder's areas at 532 nm and 300 K, off resonance", "program": "The DFT code, with our own scripts for the modes, their symmetries and their areas", "known_error": "In our tests on 40 insulators, half of 110 measured Raman lines were met within 1.4%, and nine in ten within 7%; the line of largest area was the one that is measured strongest in 8 of 10 crystals (whose spectra we took from memory), and no efficiency was set against a measured one."}, "notes": ["Strongest means of largest area. Widths aren't calculated, and a narrow line may stand taller.", "Only a few kinds of bond are examined in naming a mode's motion, so it may also stretch others.", "The remaining notes are on the crystal's structure and ground state.", "The gap of a halide in r²SCAN is typically 25 to 35% too narrow, by our tests."], "values": {"lines_allowed_by_symmetry": 15, "strongest_line_cm-1": 785, "strongest_line_percent_of_area": 35, "strongest_line_efficiency_1e-9_per_cm_per_sr": 13, "total_efficiency_1e-9_per_cm_per_sr": 37, "lines": [{"frequency_cm-1": 54, "symmetry": "Bg", "area_percent_of_strongest": 14, "kinetic_energy_and_motion": "F 96%; turns BF₄ groups"}, {"frequency_cm-1": 82, "symmetry": "Bg", "area_percent_of_strongest": 7, "kinetic_energy_and_motion": "F 99%; turns BF₄ groups"}, {"frequency_cm-1": 93, "symmetry": "Ag", "area_percent_of_strongest": 7, "kinetic_energy_and_motion": "F 96%; turns BF₄ groups"}, {"frequency_cm-1": 126, "symmetry": "Ag", "area_percent_of_strongest": 9, "kinetic_energy_and_motion": "F 92%; shifts BF₄ groups"}, {"frequency_cm-1": 144, "symmetry": "Bg", "area_percent_of_strongest": 15, "kinetic_energy_and_motion": "F 93%; shifts BF₄ groups"}, {"frequency_cm-1": 167, "symmetry": "Ag", "area_percent_of_strongest": 23, "kinetic_energy_and_motion": "F 89%; shifts BF₄ groups"}, {"frequency_cm-1": 345, "symmetry": "Ag", "area_percent_of_strongest": 10, "kinetic_energy_and_motion": "F 100%; bends BF₄ groups"}, {"frequency_cm-1": 353, "symmetry": "Bg", "area_percent_of_strongest": 16, "kinetic_energy_and_motion": "F 100%; bends BF₄ groups"}, {"frequency_cm-1": 521, "symmetry": "Ag", "area_percent_of_strongest": 6, "kinetic_energy_and_motion": "F 92%; bends BF₄ groups"}, {"frequency_cm-1": 533, "symmetry": "Ag", "area_percent_of_strongest": 13, "kinetic_energy_and_motion": "F 93%; bends BF₄ groups"}, {"frequency_cm-1": 534, "symmetry": "Bg", "area_percent_of_strongest": 17, "kinetic_energy_and_motion": "F 93%; bends BF₄ groups"}, {"frequency_cm-1": 785, "symmetry": "Ag", "area_percent_of_strongest": 100, "kinetic_energy_and_motion": "F 99%; stretches B–F symmetrically"}, {"frequency_cm-1": 995, "symmetry": "Ag", "area_percent_of_strongest": 8, "kinetic_energy_and_motion": "B 80%, F 20%; stretches B–F antisymmetrically"}, {"frequency_cm-1": 1041, "symmetry": "Bg", "area_percent_of_strongest": 19, "kinetic_energy_and_motion": "B 81%, F 19%; stretches B–F antisymmetrically"}, {"frequency_cm-1": 1108, "symmetry": "Ag", "area_percent_of_strongest": 23, "kinetic_energy_and_motion": "B 81%, F 19%; stretches B–F antisymmetrically"}], "optical_modes_by_where_symmetry_allows_them": {"Raman": "9Ag + 6Bg", "infrared": "6Au + 9Bu"}, "mean_electronic_permittivity": 2.01}, "structure": {"cell": {"a": 12.531, "b": 5.024, "c": 4.746, "beta": 111.95}, "sites": [["Ba", "2a", 0, 0, 0], ["B", "4i", 0.3481, 0, 0.2873], ["F", "4i", 0.2293, 0, 0.1421], ["F", "4i", 0.4004, 0, 0.0686], ["F", "8j", 0.1153, 0.2711, 0.5345]], "relaxed_in": "r²SCAN", "starting_structure": "a measured one from the Crystallography Open Database"}, "ground_state": {"method": "r²SCAN", "program": "dft", "energy_above_hull_meV_per_atom": 0, "magnetic_order": "none"}, "notes_on_the_results": {"notes": ["In the vibration at 785 cm⁻¹, with the largest move of an atom taken as 0.1 Å, the first-order changes of length include +0.09 to +0.12 Å for B–F (1.39 to 1.42 Å long, and changing most at 1.42) and −0.10 to −0.04 Å for Ba–F (2.69 to 2.88 Å long, and changing most at 2.69).", "For the three strongest lines, the sites with at least 15% of the kinetic energy are: F3 (49%), F1 (26%) and F2 (25%) in the Ag line at 785 cm⁻¹; B (81%) in the Ag line at 1108 cm⁻¹; F3 (37%), F2 (30%) and F1 (22%) in the Ag line at 167 cm⁻¹. An element's sites are numbered in the structure's order.", "A separate calculation of its harmonic spectrum, by frozen waves, found no imaginary mode at its own wavevectors."]}, "run_times": {"this_property": ["r²SCAN DFPT Γ-point phonons, permittivity and Born charges with their ground state (11 atoms, 64 k-points, further k-points of its own for the field's response): 14 s on 16 vCPUs (AMD EPYC).", "r²SCAN DFPT Raman tensors and χ⁽²⁾ with their ground state (11 atoms, 36 k-points, 4×4×4 k-mesh for the density and further k-points of its own for the field's response): 17 s on 16 vCPUs (AMD EPYC).", "Together these used 8.3 vCPU-minutes."]}}